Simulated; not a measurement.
{"material": "amorphous SiO₂/largely crystalline HfO₂ with an oxide layer of 50% Mg and 50% Zr", "family": "dipole layers between amorphous silica and largely crystalline hafnia", "design": {"dopant": "Zr", "codopant": "Mg", "share": 50}, "added_cations_1e14_per_cm2": {"Mg": 3.63, "Zr": 3.63}, "method": "Learned potentials made this structure. NEP89 quenched the two films, and PET-MAD relaxed them, and then, with every mass set to 25 u, melted the middle of the stack at 5000 K, held it at 3200 K for 4.5 ps, cooled it to 1400 K in 9 ps and then to 100 K, and relaxed it. r²SCAN at 500 eV (PAW, Γ point, dipole correction) then relaxed it for up to 12 steps, towards 0.12 eV/Å. Atoms tagged 0 stayed where the potentials put them, and those tagged 2 moved as one body. The undoped stacks' and crystalline oxides' values were calculated beforehand in the DFT code, with the same PAW files. A threshold shift is the vacuum step of a blank, which is the same stack with a layer of HfO₂, less this stack's.", "check_against_measurements": "This method missed its check: for six elements, differences between mean shifts were 0.32 V off, where 0.25 was allowed and predicting no change gives 0.44. That supports a large change's direction, and not its size. The other quantities are unchecked. No measured shift was compared for Zr.", "limits": "There is no silicon channel, gate metal or fixed charge, and the layer was put at the interface by hand. The potentials have no explicit long-range electrostatics. PET-MAD's energies favour large dipoles more than r²SCAN's do, so it probably exaggerates differences between layers. The slab's free faces can set its gap. The melt's height is fixed by an assumed volume for each oxide, which the added thickness mostly repeats.", "note": "This is one small glass. Its step scatters from glass to glass by 0.6 to 1.2 V, depending on the layer, so only the mean of many is a prediction. A state's shares are as the DFT code divides it among the atoms, and another division would give other shares.", "zero_of_the_shifts": "The blank only adds HfO₂ to HfO₂, which should shift nothing, yet its vacuum step lies 0.26 ± 0.05 V from that of the stack with no layer, for an unknown cause. So the zero of these shifts is unsure by about that much, and those from the blank were mostly more negative than the measured ones. This layer's mean shift is negative from the blank and positive from the stack with no layer, so the calculation doesn't show which way it moves a threshold.", "threshold_shift_of_all_cells_V": {"mean": -0.186, "standard_error": 0.068, "cells": 127, "mean_from_the_stack_with_no_layer": 0.075}, "r2SCAN": {"vacuum_step_hafnia_less_silica_eV": -1.435, "slab_gap_eV": 3.931, "highest_filled_state_shares": {"Si": 0.01, "O": 0.95, "Hf": 0.02, "Mg": 0.01, "Zr": 0.02}, "lowest_empty_state_shares": {"Si": 0.0, "O": 0.41, "Hf": 0.59, "Mg": 0.0, "Zr": 0.0}, "threshold_shift_V": -0.657, "largest_force_left_eV_per_angstrom": 0.056, "dopants": {"Mg": {"effective_coordination_number": 4.11, "oxygen_bond_angstrom": 2.005, "share_of_its_oxygens_on_Si": 0.62, "share_of_its_oxygens_on_Hf": 0.38}, "Zr": {"effective_coordination_number": 5.18, "oxygen_bond_angstrom": 2.076, "share_of_its_oxygens_on_Si": 0.53, "share_of_its_oxygens_on_Hf": 0.47}}, "Si_O_Si_bridges": 38, "oxygens_on_one_Si": 20, "O_O_bonds": 0}, "structure_from_the_learned_potentials": {"cell_angstrom": [10.5, 10.5, 29.0], "elements": "Si O Si Si Si O O O O Si O O Si O O O O O Si O O Si O O Si Si O Si O Si O O O O Si O O Si O Si O O O Si Si O Si Si Si O Si O O O Si O O O O O O O O Si O O O O O Si O O O Hf Hf Hf Hf Hf Hf O Hf O Hf O O O O O Hf Hf O O O O Hf O O O Hf O O O O O Hf O O O O Hf Hf Hf Hf O O O O O O O O Hf O Hf O O O Hf O O O O Hf O O O O Hf O Hf O O Hf O O Mg O O Mg O O O O O Mg Zr Zr O Zr O Zr O Mg O", "tags": "11110110001110111110001100100110001001000111100100111100011001000011011112122121111121212221122221111212121121221211221111211221112211222222122211111111111111111111", "positions_angstrom": [[9.477, 8.508, 12.124], [10.018, 10.012, 12.175], [6.11, 9.385, 11.158], [2.614, 7.833, 9.545], [8.864, 7.868, 6.561], [10.341, 2.462, 12.199], [4.276, 2.928, 12.166], [5.533, 2.681, 6.899], [7.373, 4.471, 6.259], [2.384, 2.802, 9.114], [2.09, 7.304, 10.96], [9.306, 4.14, 10.534], [5.498, 3.902, 11.754], [10.433, 10.126, 8.79], [3.23, 9.336, 9.567], [8.782, 1.286, 9.988], [9.042, 8.068, 10.597], [3.163, 1.567, 9.854], [7.88, 7.567, 9.603], [9.747, 3.645, 5.61], [7.304, 3.575, 8.703], [9.928, 2.061, 5.99], [5.49, 8.495, 12.355], [0.103, 7.37, 12.612], [4.35, 5.27, 9.019], [6.373, 3.944, 7.409], [5.364, 5.09, 12.979], [0.784, 9.171, 7.778], [3.167, 4.187, 8.9], [3.495, 2.788, 16.108], [0.973, 4.982, 11.877], [6.188, 0.344, 5.88], [8.029, 0.079, 7.725], [1.421, 7.861, 8.463], [0.219, 3.687, 11.206], [2.064, 2.247, 7.651], [4.922, 0.519, 8.233], [9.357, 1.135, 15.501], [10.311, 8.581, 6.641], [8.949, 4.845, 6.392], [3.718, 6.763, 9.098], [4.261, 1.568, 15.299], [8.383, 8.064, 13.244], [8.466, 4.609, 9.25], [4.032, 0.247, 9.556], [1.906, 10.106, 7.094], [2.13, 1.106, 6.518], [1.281, 10.091, 16.537], [5.07, 1.144, 6.733], [5.334, 5.141, 7.75], [5.221, 5.114, 14.635], [2.514, 0.46, 13.083], [5.025, 0.095, 10.848], [7.697, 5.961, 9.736], [7.746, 10.481, 6.12], [3.649, 1.097, 5.934], [9.071, 6.394, 5.886], [5.127, 4.836, 10.437], [9.863, 4.758, 17.617], [9.815, 1.931, 7.619], [0.899, 1.515, 5.519], [2.624, 6.637, 13.318], [9.45, 4.824, 7.948], [9.256, 0.728, 8.558], [8.181, 7.773, 8.046], [7.981, 8.925, 5.68], [4.251, 4.084, 15.364], [8.294, 0.079, 16.234], [8.751, 1.072, 5.403], [1.424, 6.521, 12.234], [6.509, 8.41, 9.925], [1.104, 3.122, 9.991], [4.812, 9.199, 19.565], [6.991, 9.159, 23.168], [6.159, 7.314, 16.413], [8.741, 6.575, 22.069], [5.238, 1.323, 22.067], [3.271, 3.325, 19.721], [5.239, 6.572, 22.07], [6.948, 5.853, 17.622], [6.868, 5.281, 19.495], [9.526, 2.539, 16.251], [6.215, 2.315, 18.55], [0.751, 6.133, 14.913], [1.738, 10.454, 23.538], [3.823, 2.71, 17.734], [10.494, 5.166, 21.59], [1.632, 6.939, 19.966], [10.49, 9.162, 23.169], [1.739, 6.573, 22.074], [10.486, 10.416, 21.585], [2.293, 9.225, 19.255], [2.25, 1.549, 19.854], [3.488, 10.411, 21.583], [10.49, 3.91, 23.171], [6.991, 2.436, 21.779], [1.737, 2.76, 23.594], [5.229, 6.548, 19.977], [8.873, 8.738, 17.361], [6.034, 0.572, 13.802], [8.334, 7.514, 15.955], [8.741, 8.011, 23.596], [2.559, 0.355, 17.103], [5.239, 10.452, 23.54], [6.81, 9.846, 19.5], [10.491, 7.692, 21.779], [7.727, 3.659, 18.682], [7.368, 10.186, 11.768], [8.738, 10.452, 23.544], [3.678, 7.599, 19.228], [8.741, 1.324, 22.069], [3.49, 9.159, 23.167], [0.354, 8.796, 19.621], [1.739, 8.013, 23.598], [6.946, 8.557, 17.917], [8.811, 9.177, 19.531], [6.992, 10.409, 21.583], [3.489, 7.686, 21.782], [4.204, 7.388, 17.336], [6.048, 9.068, 15.417], [5.459, 0.417, 17.726], [6.151, 0.582, 15.831], [10.489, 2.444, 21.776], [3.549, 0.293, 18.88], [8.745, 6.099, 20.008], [6.99, 7.686, 21.78], [8.736, 5.202, 23.541], [2.484, 6.875, 15.606], [7.616, 1.084, 19.251], [5.274, 3.924, 19.526], [5.24, 2.76, 23.593], [3.486, 5.159, 21.587], [0.116, 5.581, 19.249], [5.008, 1.373, 19.989], [6.987, 5.16, 21.585], [3.489, 2.437, 21.78], [5.238, 5.201, 23.543], [3.488, 3.908, 23.171], [8.741, 2.76, 23.596], [1.737, 1.325, 22.065], [2.009, 5.573, 16.982], [5.24, 8.011, 23.594], [6.99, 3.908, 23.169], [1.739, 5.203, 23.55], [6.879, 3.036, 11.805], [4.452, 6.994, 12.834], [1.958, 2.971, 15.697], [6.648, 5.316, 15.289], [9.343, 6.678, 14.429], [0.155, 9.888, 17.739], [9.184, 4.773, 15.051], [8.868, 1.242, 13.954], [10.294, 7.436, 18.272], [6.691, 2.524, 16.502], [0.613, 0.726, 13.201], [0.536, 4.418, 15.993], [8.014, 4.194, 16.57], [1.652, 4.285, 19.483], [8.358, 1.508, 11.918], [0.358, 0.367, 15.357], [4.208, 1.227, 13.18], [1.717, 8.658, 15.915], [6.901, 9.235, 13.639], [4.604, 6.64, 14.865]]}, "structure_after_r2SCAN": {"cell_angstrom": [10.5, 10.5, 29.0], "elements": "Si O Si Si Si O O O O Si O O Si O O O O O Si O O Si O O Si Si O Si O Si O O O O Si O O Si O Si O O O Si Si O Si Si Si O Si O O O Si O O O O O O O O Si O O O O O Si O O O Hf Hf Hf Hf Hf Hf O Hf O Hf O O O O O Hf Hf O O O O Hf O O O Hf O O O O O Hf O O O O Hf Hf Hf Hf O O O O O O O O Hf O Hf O O O Hf O O O O Hf O O O O Hf O Hf O O Hf O O Mg O O Mg O O O O O Mg Zr Zr O Zr O Zr O Mg O", "tags": "11110110001110111110001100100110001001000111100100111100011001000011011112122121111121212221122221111212121121221211221111211221112211222222122211111111111111111111", "positions_angstrom": [[9.429, 8.575, 12.08], [9.946, 10.085, 12.171], [6.082, 9.39, 11.144], [2.621, 7.834, 9.536], [8.864, 7.868, 6.561], [10.325, 2.482, 12.196], [4.176, 2.964, 12.076], [5.533, 2.681, 6.899], [7.373, 4.471, 6.259], [2.384, 2.802, 9.114], [2.146, 7.305, 10.972], [9.282, 4.13, 10.528], [5.428, 3.925, 11.728], [10.433, 10.126, 8.79], [3.233, 9.335, 9.559], [8.774, 1.302, 9.973], [9.006, 8.138, 10.555], [3.14, 1.554, 9.85], [7.849, 7.582, 9.593], [9.747, 3.645, 5.61], [7.304, 3.575, 8.703], [9.928, 2.061, 5.99], [5.443, 8.511, 12.334], [0.071, 7.445, 12.512], [4.35, 5.27, 9.019], [6.373, 3.944, 7.409], [5.238, 5.123, 12.919], [0.784, 9.171, 7.778], [3.167, 4.187, 8.9], [3.333, 2.826, 15.973], [0.928, 5.012, 11.842], [6.188, 0.344, 5.88], [8.029, 0.079, 7.725], [1.421, 7.861, 8.463], [0.201, 3.691, 11.191], [2.064, 2.247, 7.651], [4.922, 0.519, 8.233], [9.231, 1.203, 15.434], [10.311, 8.581, 6.641], [8.949, 4.845, 6.392], [3.718, 6.763, 9.098], [4.134, 1.621, 15.17], [8.336, 8.112, 13.187], [8.456, 4.618, 9.245], [4.021, 0.247, 9.543], [1.906, 10.106, 7.094], [2.13, 1.106, 6.518], [1.124, 10.136, 16.441], [5.07, 1.144, 6.733], [5.334, 5.141, 7.75], [5.084, 5.156, 14.568], [2.484, 0.416, 12.98], [5.001, 0.116, 10.846], [7.698, 5.974, 9.742], [7.746, 10.481, 6.12], [3.649, 1.097, 5.934], [9.071, 6.394, 5.886], [5.134, 4.86, 10.408], [9.701, 4.837, 17.506], [9.815, 1.931, 7.619], [0.899, 1.515, 5.519], [2.527, 6.647, 13.322], [9.45, 4.824, 7.948], [9.256, 0.728, 8.558], [8.181, 7.773, 8.046], [7.981, 8.925, 5.68], [4.097, 4.143, 15.282], [8.151, 0.14, 16.132], [8.751, 1.072, 5.403], [1.362, 6.546, 12.204], [6.466, 8.412, 9.906], [1.096, 3.127, 9.983], [4.616, 9.285, 19.46], [6.771, 9.267, 23.039], [5.966, 7.39, 16.326], [8.521, 6.683, 21.94], [5.019, 1.431, 21.938], [3.071, 3.414, 19.576], [5.019, 6.68, 21.942], [6.802, 5.951, 17.513], [6.66, 5.383, 19.372], [9.405, 2.594, 16.202], [6.034, 2.419, 18.45], [0.592, 6.19, 14.836], [1.518, 10.562, 23.409], [3.639, 2.761, 17.6], [10.274, 5.274, 21.461], [1.426, 7.034, 19.845], [10.27, 9.27, 23.04], [1.519, 6.681, 21.945], [10.267, 10.524, 21.456], [2.093, 9.324, 19.15], [2.041, 1.642, 19.724], [3.268, 10.519, 21.454], [10.27, 4.017, 23.042], [6.771, 2.544, 21.65], [1.518, 2.868, 23.466], [5.025, 6.652, 19.852], [8.687, 8.805, 17.25], [5.966, 0.623, 13.717], [8.152, 7.589, 15.844], [8.521, 8.118, 23.467], [2.402, 0.416, 16.983], [5.019, 10.56, 23.411], [6.617, 9.94, 19.377], [10.271, 7.8, 21.65], [7.537, 3.759, 18.592], [7.335, 10.198, 11.739], [8.518, 10.56, 23.415], [3.468, 7.693, 19.132], [8.521, 1.432, 21.94], [3.27, 9.267, 23.038], [0.153, 8.901, 19.508], [1.52, 8.121, 23.468], [6.762, 8.629, 17.816], [8.618, 9.286, 19.407], [6.772, 10.517, 21.454], [3.269, 7.793, 21.653], [4.004, 7.47, 17.242], [5.889, 9.142, 15.349], [5.308, 0.495, 17.651], [5.993, 0.664, 15.748], [10.269, 2.552, 21.647], [3.356, 0.378, 18.783], [8.533, 6.212, 19.889], [6.771, 7.794, 21.651], [8.517, 5.31, 23.412], [2.341, 6.915, 15.53], [7.419, 1.193, 19.187], [5.07, 4.029, 19.391], [5.02, 2.868, 23.464], [3.266, 5.267, 21.458], [-0.096, 5.672, 19.143], [4.78, 1.504, 19.872], [6.767, 5.268, 21.456], [3.269, 2.544, 21.651], [5.018, 5.309, 23.414], [3.268, 4.016, 23.042], [8.521, 2.868, 23.468], [1.517, 1.433, 21.936], [1.886, 5.569, 16.865], [5.02, 8.119, 23.465], [6.77, 4.016, 23.04], [1.52, 5.311, 23.421], [6.801, 3.058, 11.796], [4.336, 7.038, 12.755], [1.804, 2.995, 15.53], [6.515, 5.342, 15.205], [9.202, 6.71, 14.375], [-0.019, 9.96, 17.626], [9.044, 4.795, 14.952], [8.712, 1.348, 13.907], [10.102, 7.519, 18.17], [6.553, 2.588, 16.41], [0.606, 0.778, 13.141], [0.392, 4.45, 15.895], [7.867, 4.258, 16.482], [1.451, 4.383, 19.398], [8.301, 1.54, 11.898], [0.22, 0.426, 15.255], [4.156, 1.227, 13.034], [1.549, 8.697, 15.836], [6.861, 9.282, 13.629], [4.487, 6.689, 14.799]]}, "run_times": ["melt and quench of 2 cells with the learned potential PET-MAD, 64 runs (164 atoms): 2,145 to 4,724 s each on 4 vCPUs (AMD EPYC, Intel Xeon).", "r²SCAN relaxation, 127 runs (164 atoms): 98 to 1,416 s each on 16 vCPUs (AMD EPYC, Intel Xeon).", "HSE06 single point, 4 runs (164 atoms): 370 to 740 s each on 16 vCPUs (AMD EPYC, Intel Xeon)."]}